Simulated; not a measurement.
{"formula": "CdZnTe2", "space_group": "I-42d", "property": "self-trapping of a carrier as a small polaron", "of": {"carrier": "hole"}, "method": {"name": "r²SCAN+rVV10 supercell at one k-point, searched from several distortions in PBEsol, with the carrier's self-interaction avoided by taking its energy from an orbital of the distorted, neutral cell and its forces from a run with a twentieth of it", "program": "VASP 6.6.1, with our DFT code for the permittivities", "known_error": "In 34 cases in oxides and halides, of which only three were free holes, it agreed with measurement on whether a carrier traps itself."}, "notes": ["A starting distortion around a single atom was calculated for Te, and for no other element.", "The values leave out spin–orbit coupling.", "The remaining notes are on the crystal's structure and ground state.", "Only estimates put some other structures of this formula higher, so one may still be lower. They rest partly on a stored DFT result in VASP's r²SCAN+rVV10, shifted by a fit to the scale of our DFT code's r²SCAN+rVV10, and partly on a structure that a learned potential relaxed, and DFT didn't.", "The gap in r²SCAN+rVV10 is typically 20 to 30% too narrow, by our tests.", "With spin–orbit coupling a gap in r²SCAN+rVV10 is usually too narrow, so it needn't be nearer the real one than the gap without."], "values": {"trapping_energy_eV": 0.0}, "structure": {"cell": {"a": 6.321, "c": 12.476}, "sites": [["Cd", "4a", 0, 0, 0], ["Zn", "4b", 0, 0, 0.5], ["Te", "8d", 0.2745, 0.25, 0.125]], "relaxed_in": "r²SCAN+rVV10", "starting_structure": "a calculated one from the Materials Project"}, "ground_state": {"method": "r²SCAN+rVV10", "program": "our DFT code", "energy_above_hull_meV_per_atom": 4, "magnetic_order": "none"}, "notes_on_the_results": {"notes": ["The supercell has 48 atoms, and its images lie 11.8 Å apart. In that cell, at one mean-value k-point, away from Γ, VASP relaxed three starting distortions with PBEsol, in which none bound the hole, and then the likeliest of them with r²SCAN+rVV10. In r²SCAN+rVV10, at that k-point, the undistorted cell's highest filled orbital is 80% on Te, 12% on Zn and 8% on Cd, counting only what lies within spheres about the atoms.", "No self-trapped hole was found. From the likeliest starting structure it spread too far to count as localised in both functionals, even when the forces that it exerts on the atoms were artificially increased. So the trapping energy is given as 0. A large polaron, wider than the cell, isn't ruled out."]}, "run_times": {"this_property": ["Our DFT code, r²SCAN single point, 2 runs (8 atoms): 7 s (36 k-points) and 10 s (147 k-points) on 4 vCPUs (AMD EPYC).", "Our DFT code, r²SCAN single point with band energies, 2 runs (8 atoms, 36 k-points): 8 s (bands at 3 k-points) and 14 s (bands at 39 k-points) on 4 vCPUs (AMD EPYC).", "Our DFT code, r²SCAN DFPT Γ-point phonons, permittivity and Born charges with their ground state (8 atoms, 5×5×5 k-mesh, 7×7×7 k-mesh for the density and further k-points of its own for the field's response): 1.8 min on 16 vCPUs (AMD EPYC)."]}}